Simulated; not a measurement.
{"formula": "HfRh3Ge2", "space_group": "P6_3/mmc", "property": "orbital make-up of the electronic states", "method": {"name": "r²SCAN, with Löwdin's projections of the states", "program": "our DFT code", "known_error": "In our tests on 61 crystals, our DFT code and VASP agreed within 0.05 eV on a centre and 1 point on a share nine times in ten, but another choice of orbitals often changes a share by 10 to 60% of itself, and typically moves a centre by 0.1 eV, or by 0.3 for an early metal's d and 0.7 for a metal's p."}, "notes": ["Our DFT code projects the states on free atoms' orbitals, made orthogonal by Löwdin's method, and our own script averages over energy, so counts and shares are approximate.", "A shell's centre is the mean energy of the middle 80% of its filled states, over all its element's atoms, and its marks are the means around their 10% and 90% points. Its count includes its share of the bonds, so a formally empty shell has one too.", "Energies are from the Fermi level, and states are counted down to −12 eV, or −17 for Hf 5d, Ge 4s and Ge 4p. A shell may have gaps between its marks, so its centre is a mean and needn't be a level. Weight in a distant band can pull a mark far out, and the centre too.", "Densities of states are of both spins, and are converged to about 5%, except beside narrow peaks and in dips. Those at the Fermi level are averaged over about 0.1 eV, so beside a steep edge they take in its tail.", "The rest of the states lies in shells that aren't named, such as most elements' outer s, or in no orbital, as between the atoms. Most metals' empty p shells aren't projected on, so their neighbours' counts and shares take in part of that weight.", "These states are calculated without spin–orbit coupling, which would split Hf 5d."], "values": {"filled_shells": {"Hf 5d": {"electrons_per_atom": 2.8, "centre_eV": -3.18, "lower_mark_eV": -7.1, "upper_mark_eV": -0.7}, "Rh 4d": {"electrons_per_atom": 8.3, "centre_eV": -3.27, "lower_mark_eV": -5.6, "upper_mark_eV": -1.4}, "Ge 4s": {"electrons_per_atom": 1.3, "centre_eV": -9.92, "lower_mark_eV": -11.4, "upper_mark_eV": -4.7}, "Ge 4p": {"electrons_per_atom": 2.8, "centre_eV": -4.44, "lower_mark_eV": -6.8, "upper_mark_eV": -1.2}}, "states_at_the_fermi_level_per_eV_per_atom": 0.26, "mean_states_per_eV_per_atom_in_ranges_from_the_fermi_level": {"−1.5 to 0 eV": 0.47, "−0.3 to 0 eV": 0.27, "0 to 0.3 eV": 0.24, "0 to 1.5 eV": 0.51}, "shares_at_the_fermi_level_percent": {"Rh 4d": 38, "Hf 5d": 30, "Ge 4p": 18, "Ge 4s": 3, "the rest": 10}, "states_at_the_fermi_level_per_eV_per_atom_of_its_element": {"Hf 5d": 0.47, "Rh 4d": 0.2, "Ge 4s": 0.024, "Ge 4p": 0.14}}, "structure": {"cell": {"a": 4.244, "c": 11.651}, "sites": [["Hf", "2b", 0, 0, 0.25], ["Rh", "2a", 0, 0, 0], ["Rh", "4f", "1/3", "2/3", 0.1262], ["Ge", "4f", "1/3", "2/3", 0.5932]], "relaxed_in": "r²SCAN", "starting_structure": "a calculated one from the Alexandria database"}, "ground_state": {"method": "r²SCAN", "program": "our DFT code", "energy_above_hull_meV_per_atom": 9, "magnetic_order": "none"}, "notes_on_the_results": {"notes": ["Within 1.5 eV of the Fermi level the density of states, per eV and atom and averaged over about 0.1 eV, is highest (0.82) at −1.35 eV. Within 1.5 eV of the Fermi level it is lowest (0.24) at +0.20 eV."]}, "run_times": {"this_property": ["Our DFT code, r²SCAN single point with density of states (12 atoms, 300 k-points, 1,944-point k-mesh for the density of states): 22 s on 16 vCPUs (AMD EPYC)."]}}